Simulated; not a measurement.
{"material": "amorphous Fe₆₇B₂₈Hf₅", "nominal_atomic_percent": {"B": 28.0, "Fe": 67.0, "Hf": 5.0}, "how_its_cells_were_made": "The learned potential PET-OMat-S 1.0 cooled 4 melts of about 100 atoms (starting temperature 2500 K) at 68 to 70 K/ps, with its pressure corrected to DFT's, to 45% of their starting temperature, and then to 300 K in a few ps. VASP, in r²SCAN at one k-point, with collinear spin from a ferromagnetic start, then relaxed each glass's atoms and volume at 0 K. So fast a quench leaves more disorder than a real glass has, and the composition may really crystallise or unmix.", "cell": "Number 4 of 4. One cell's values scatter about the glass's.", "atoms_in_the_cell": {"B": 28, "Fe": 67, "Hf": 5}, "structure": {"method": "A learned potential's quench, relaxed in r²SCAN by VASP.", "cubic_cell_side_angstrom": 10.118, "positions_angstrom": {"B": [[5.43, 7.6, 2.23], [9.07, 7.3, 5.96], [7.71, 4.12, 5.2], [5.9, 7.64, 9.02], [8.0, 9.73, 3.36], [4.67, 0.52, 1.51], [5.96, 1.41, 7.93], [2.14, 5.38, 4.0], [3.85, 5.05, 4.49], [1.73, 4.41, 8.94], [2.88, 8.07, 7.02], [3.34, 0.91, 5.73], [9.52, 0.89, 7.86], [2.53, 0.21, 9.28], [9.42, 4.64, 0.98], [9.16, 3.34, 9.81], [6.64, 0.44, 9.38], [3.06, 6.33, 7.1], [10.0, 8.42, 9.83], [0.35, 0.32, 4.81], [4.29, 2.27, 0.51], [3.05, 8.55, 3.77], [8.71, 0.27, 4.88], [8.08, 5.76, 8.35], [1.08, 3.82, 4.15], [2.92, 3.04, 1.27], [6.65, 3.56, 2.13], [2.76, 7.11, 0.74]], "Fe": [[0.87, 4.85, 2.37], [5.41, 0.83, 5.88], [1.72, 8.8, 0.52], [8.6, 4.16, 3.24], [7.43, 4.43, 0.23], [3.55, 9.96, 7.47], [9.89, 5.07, 8.98], [6.31, 3.02, 6.43], [5.38, 6.78, 4.33], [9.5, 0.95, 3.0], [3.74, 4.94, 8.62], [9.09, 6.39, 2.34], [0.24, 5.9, 4.56], [7.47, 7.56, 7.6], [5.72, 9.61, 3.05], [5.86, 9.02, 0.46], [6.5, 5.77, 2.11], [8.61, 2.58, 1.5], [9.25, 5.24, 6.53], [8.39, 9.42, 8.95], [4.88, 6.63, 0.44], [3.66, 0.54, 3.64], [2.71, 0.98, 1.13], [6.79, 5.61, 6.38], [9.57, 9.33, 6.52], [1.9, 6.59, 8.78], [1.46, 9.83, 2.9], [7.91, 6.24, 4.42], [4.21, 2.78, 4.92], [9.62, 8.71, 1.74], [0.94, 3.44, 0.5], [0.27, 2.88, 8.2], [4.86, 4.2, 1.05], [7.94, 7.13, 0.04], [4.58, 4.89, 6.39], [2.66, 2.52, 9.18], [3.72, 8.29, 9.2], [3.01, 3.76, 3.18], [3.01, 6.87, 5.1], [6.33, 1.86, 0.85], [9.65, 8.42, 4.18], [1.82, 1.84, 4.71], [9.63, 7.25, 8.18], [6.05, 5.59, 8.71], [5.88, 9.37, 7.86], [7.98, 3.76, 7.87], [3.72, 8.72, 1.81], [1.05, 7.2, 6.41], [5.89, 4.41, 4.0], [3.97, 2.32, 7.27], [1.97, 9.34, 5.43], [1.19, 2.32, 2.53], [4.95, 7.28, 7.11], [7.38, 7.96, 2.61], [4.56, 0.71, 9.45], [5.48, 3.17, 8.98], [4.78, 2.36, 2.56], [3.76, 6.18, 2.6], [1.19, 9.08, 8.17], [4.35, 8.94, 5.39], [7.69, 0.85, 6.78], [1.49, 1.14, 7.06], [1.56, 7.31, 2.83], [2.64, 5.07, 0.67], [7.82, 0.11, 1.25], [0.52, 6.57, 0.59], [8.03, 1.8, 9.07]], "Hf": [[7.02, 8.71, 5.32], [7.03, 1.85, 3.92], [0.23, 0.85, 0.11], [1.9, 4.32, 6.42], [9.51, 2.49, 5.67]]}}, "density": {"method": "The volume that VASP's r²SCAN gave after the learned potential's quench.", "known_error": "Against 31 measured amorphous metals it was 3% high on average, and its root-mean-square error in a change was 9%.", "g_per_cm3": 7.91}}